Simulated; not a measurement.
{"formula": "Sc6RhZn5", "space_group": "Cmmm", "property": "orbital make-up of the electronic states", "method": {"name": "r²SCAN, with Löwdin's projections of the states", "program": "our DFT code", "known_error": "In our tests on 61 crystals, our DFT code and VASP agreed within 0.05 eV on a centre and 1 point on a share nine times in ten, but another choice of orbitals often changes a share by 10 to 60% of itself, and typically moves a centre by 0.1 eV, or by 0.3 for an early metal's d and 0.7 for a metal's p."}, "notes": ["Our DFT code projects the states on free atoms' orbitals, made orthogonal by Löwdin's method, and our own script averages over energy, so counts and shares are approximate.", "A shell's centre is the mean energy of the middle 80% of its filled states, over all its element's atoms, and its marks are the means around their 10% and 90% points. Its count includes its share of the bonds, so a formally empty shell has one too.", "In our tests against measurement (in arXiv:1505.05245 and arXiv:2007.11150), r²SCAN put the d states of Zn and Cd 1.6 to 3.2 eV too high.", "Energies are from the Fermi level, and states are counted down to −12 eV, or −17 for Sc 3d and Zn 3d. A shell may have gaps between its marks, so its centre is a mean and needn't be a level. Weight in a distant band can pull a mark far out, and the centre too.", "Densities of states are of both spins, and are converged to about 5%, except beside narrow peaks and in dips. Those at the Fermi level are averaged over about 0.1 eV, so beside a steep edge they take in its tail.", "The rest of the states lies in shells that aren't named, such as most elements' outer s, or in no orbital, as between the atoms. Most metals' empty p shells aren't projected on, so their neighbours' counts and shares take in part of that weight.", "The d shell of Sc is wide enough to take in part of the neighbours' states, so its weight in the filled states and at the Fermi level can be too high."], "values": {"filled_shells": {"Sc 3d": {"electrons_per_atom": 2.1, "centre_eV": -1.72, "lower_mark_eV": -4.6, "upper_mark_eV": -0.3}, "Rh 4d": {"electrons_per_atom": 8.4, "centre_eV": -2.76, "lower_mark_eV": -3.4, "upper_mark_eV": -1.9}, "Zn 3d": {"electrons_per_atom": 9.9, "centre_eV": -7.28, "lower_mark_eV": -7.4, "upper_mark_eV": -7.1}}, "states_at_the_fermi_level_per_eV_per_atom": 0.57, "mean_states_per_eV_per_atom_in_ranges_from_the_fermi_level": {"−1.5 to 0 eV": 0.63, "−0.3 to 0 eV": 0.6, "0 to 0.3 eV": 0.64, "0 to 1.5 eV": 0.85}, "shares_at_the_fermi_level_percent": {"Sc 3d": 71, "Rh 4d": 2, "Zn 3d": 1, "the rest": 26}, "states_at_the_fermi_level_per_eV_per_atom_of_its_element": {"Sc 3d": 0.81, "Rh 4d": 0.15, "Zn 3d": 0.015}}, "structure": {"cell": {"a": 4.663, "b": 13.957, "c": 6.677}, "sites": [["Sc", "4k", 0, 0, 0.2436], ["Sc", "8n", 0, 0.3367, 0.2461], ["Rh", "2b", 0.5, 0, 0], ["Zn", "2c", 0.5, 0, 0.5], ["Zn", "4i", 0, 0.1687, 0], ["Zn", "4j", 0, 0.168, 0.5]], "relaxed_in": "r²SCAN", "starting_structure": "a calculated one from the Alexandria database"}, "ground_state": {"method": "r²SCAN", "program": "our DFT code", "energy_above_hull_meV_per_atom": 0, "magnetic_order": "none"}, "notes_on_the_results": {"notes": ["Within 1.5 eV of the Fermi level the density of states, per eV and atom and averaged over about 0.1 eV, is highest (1.31) at +1.30 eV. Within 1.5 eV of the Fermi level it is lowest (0.45) at +0.75 eV."]}, "run_times": {"this_property": ["Our DFT code, r²SCAN single point with density of states (12 atoms, 384 k-points, 2,250-point k-mesh for the density of states): 44 s on 16 vCPUs (AMD EPYC)."]}}